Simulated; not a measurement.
{"formula": "Ba4AgSn", "space_group": "C2/c", "property": "relaxed structure and formation energy", "method": {"name": "r²SCAN", "program": "dft", "known_error": "On alloys and other crystals with few anions or none in our tests, it missed measured formation enthalpies by 0.05 eV per atom and volumes by 1.5% on average. Its competing phases and elements may have used any of our builds. Put on one zero, their energies agreed within 0.13 meV per atom in nine of ten, but about one magnetic run in fifty ended in another state."}, "notes": ["A learned potential took the relaxation's first steps, and DFT finished it. No distortion of lower symmetry was looked for, except any that an order of spins or orbitals brings, so the crystal may be unstable against one.", "The values with spin–orbit coupling rest on a further run, with no atom moved and the spins started along c. All the others leave it out.", "The hull is built from a list of measured and predicted phases of these elements, in the same method. Most of those were relaxed by a learned potential and then loosely by DFT, which in a few left the potential's cell as it was.", "In our tests the cohesive energies of 22 transition metals missed by 0.4 eV per atom on average, and a compound carries its elements' errors in proportion.", "The states at the Fermi level are averaged over about 0.1 eV.", "A label such as Ba1 counts that element's sites, in the structure's order.", "The formation energy is relative to bcc Ba, fcc Ag and grey Sn.", "Our list of phases has no other structure of this formula, so none was compared.", "r²SCAN puts grey tin, the reference for Sn, about 0.1 eV per atom too far below white tin, the metal (against the real difference in Mehl et al., arXiv:2010.07168). So a metal's formation energy can be about 0.1 eV too high for each Sn atom, as our fit to measured intermetallics also finds, with a wide scatter. That changes its energy above the hull only where elemental Sn is a competing phase.", "r²SCAN can give a metal moments that are too large, or that the real one lacks, and can choose the wrong order."], "values": {"formation_energy_eV_per_atom": -0.398, "energy_above_hull_meV_per_atom": 75, "cohesive_energy_eV_per_atom": 2.78, "band_gap_eV": 0.0, "states_at_fermi_level_per_eV_per_atom": 0.76, "unenhanced_sommerfeld_coefficient_mJ_per_K2_per_mol_of_atoms": 1.8, "density_g_per_cm3": 4.59, "volume_Å3_per_atom": 46.82, "magnetic_order": "ferromagnetic", "kind_of_order_is_decided_in_this_method": true, "net_moment_μB_per_formula_unit": 0.25, "formation_energy_with_spin_orbit_eV_per_atom": -0.399, "band_gap_with_spin_orbit_eV": 0.0, "states_at_fermi_level_with_spin_orbit_per_eV_per_atom": 0.76, "dimensions_of_bonding": 3, "is_polar": false, "nearest_neighbours_Å": {"Ba–Ag": 3.35, "Ba–Sn": 3.61}, "neighbours": {"Ba1": "2 Sn at 3.61 and 3.66 Å, 2 Ag at 3.71 and 3.78 Å and 10 Ba at 4.09 to 4.91 Å", "Ba2": "2 Ag at 3.35 and 3.47 Å, 2 Sn at 3.61 and 3.63 Å and 7 Ba at 4.09 to 4.36 Å", "Ag": "8 Ba at 3.35 to 3.78 Å", "Sn": "8 Ba (4 at 3.61, 2 at 3.63 and 2 at 3.66 Å)"}, "lowest_mixture_of_other_formulas": [{"formula": "Ba2Sn", "space_group": "Pnma", "share_of_atoms": 0.5, "formation_energy_eV_per_atom": -0.769, "structure_is_from": "the Materials Project"}, {"formula": "BaAg", "space_group": "Pnma", "share_of_atoms": 0.333, "formation_energy_eV_per_atom": -0.267, "structure_is_from": "the Materials Project"}, {"formula": "Ba", "share_of_atoms": 0.167}], "energy_above_that_mixture_meV_per_atom": 75}, "structure": {"cell": {"a": 10.967, "b": 15.88, "c": 8.027, "beta": 126.5}, "sites": [["Ba", "8f", 0.1261, 0.1864, 0.0967], ["Ba", "8f", 0.2032, 0.4467, 0.2724], ["Ag", "4e", 0, 0.999, 0.25], ["Sn", "4e", 0, 0.6322, 0.25]], "relaxed_in": "r²SCAN", "before_relaxation": {"source": "a calculated one from the Alexandria database", "space_group": "C2/c", "cell": {"a": 11.028, "b": 15.782, "c": 8.012, "beta": 125.91}, "sites": [["Ba", "8f", 0.1266, 0.1854, 0.0995], ["Ba", "8f", 0.1974, 0.4448, 0.2687], ["Ag", "4e", 0, 0.9986, 0.25], ["Sn", "4e", 0, 0.6343, 0.25]]}}, "run_times": {"relaxation_and_ground_state": ["The learned potential PET-MAD, first guess at the structure, which DFT may not use (12 atoms): 9 s on 4 vCPUs (Intel Xeon).", "r²SCAN single point, 2 runs (12 atoms): 11 s (60 k-points, light settings) and 33 s (3×3×3 k-mesh, spin-polarised) on 4 vCPUs (AMD EPYC).", "r²SCAN single point, 8 runs (12 atoms, 60 k-points, spin-polarised, light settings): 19 to 99 s each on 16 vCPUs (Intel Xeon), summing to 7.3 min.", "r²SCAN relaxation, 4 runs (12 atoms): from 18 s (75 k-points, 5 steps) to 1.9 min (175 k-points, spin-polarised, 5 steps) on 16 vCPUs, summing to 3.9 min.", "r²SCAN single point with band energies (12 atoms, 175 k-points, bands at 125 k-points, spin-polarised): 1.9 min on 16 vCPUs (Intel Xeon).", "r²SCAN single point with density of states (12 atoms, 36 k-points, 288-point k-mesh for the density of states, spin-polarised): 56 s on 16 vCPUs (AMD EPYC).", "r²SCAN+SOC single point with density of states (12 atoms, 36 k-points, 288-point k-mesh for the density of states): 3.8 min on 16 vCPUs (Intel Xeon).", "Together these used 4.8 vCPU-hours."]}}